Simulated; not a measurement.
{"formula": "Cs3(BF4)F2", "space_group": "Cmc2_1", "property": "electric field gradients and quadrupole couplings", "method": {"name": "r²SCAN", "program": "dft", "known_error": "In our tests on 74 crystals, 83 quadrupole couplings of various elements lay typically 10% from the measured ones, and within 25% four times in five, though small ones can be far off."}, "notes": ["The gradients are for atoms at rest. Vzz is the tensor's principal value of largest size. A coupling is the size of eQVzz/h, for the isotope's tabulated quadrupole moment Q (Stone, IAEA, INDC(NDS)-0833, 2021). A site's number counts its element's sites in the structure's order.", "The remaining notes are on the crystal's structure and ground state.", "The gap of a halide in r²SCAN is typically 25 to 35% too narrow, by our tests."], "caution": "The crystal's structure or ground state is in some doubt; see the notes after the results.", "values": {"sites": {"Cs1": {"Vzz_1e21_V_per_m2": 11.1, "asymmetry": 0.07, "isotope": "133Cs", "quadrupole_coupling_size_MHz": 0.918, "highest_NQR_line_MHz": 0.197}, "Cs2": {"Vzz_1e21_V_per_m2": 8.61, "asymmetry": 0.08, "isotope": "133Cs", "quadrupole_coupling_size_MHz": 0.714, "highest_NQR_line_MHz": 0.153}, "B": {"Vzz_1e21_V_per_m2": -0.058, "asymmetry": 0.66, "Vzz_axis": "towards a neighbouring F", "isotope": "11B", "quadrupole_coupling_size_MHz": 0.056, "highest_NQR_line_MHz": 0.03}, "F1": {"Vzz_1e21_V_per_m2": 14.6, "asymmetry": 0.02}, "F2": {"Vzz_1e21_V_per_m2": 14.1, "asymmetry": 0.03}, "F3": {"Vzz_1e21_V_per_m2": 14.4, "asymmetry": 0.05}, "F4": {"Vzz_1e21_V_per_m2": -0.52, "asymmetry": 0.8}}}, "structure": {"cell": {"a": 11.231, "b": 12.819, "c": 6.869}, "sites": [["Cs", "4a", 0, 0.0983, 0], ["Cs", "8b", 0.1963, 0.3892, 0.0434], ["B", "4a", 0, 0.324, 0.5837], ["F", "4a", 0, 0.3263, 0.3801], ["F", "4a", 0, 0.4266, 0.6576], ["F", "8b", 0.1019, 0.2719, 0.652], ["F", "8b", 0.1666, 0.0157, 0.2702]], "relaxed_in": "r²SCAN", "starting_structure": "a calculated one from the Alexandria database"}, "ground_state": {"method": "r²SCAN", "program": "dft", "energy_above_hull_meV_per_atom": 55, "magnetic_order": "none"}, "notes_on_the_results": {"notes": ["By Löwdin's projections, B's p orbital along the axis of Vzz holds 0.52 electrons, and the two across it 0.51 each on average. These counts move charge from anions to cations, so they compare only between sites with like neighbours, and to about 0.03 electron. In our tests an imbalance of under 0.2 electron followed the gradient poorly.", "The remaining notes are on the crystal's structure and ground state.", "The crystal's relaxation moved far from the starting structure.", "Started from a learned potential's guess instead, DFT relaxes the crystal into another form, with space group Cmc2_1 and 22.15 Å³ per atom, which is 18 meV per atom lower, and which the energy above the hull doesn't count."]}, "run_times": {"this_property": ["r²SCAN single point with electric field gradients (20 atoms, 90 k-points): 62 s on 4 vCPUs (Intel Xeon).", "r²SCAN single point (20 atoms, 90 k-points): 99 s on 4 vCPUs (Intel Xeon).", "Together these used 11 vCPU-minutes."]}}